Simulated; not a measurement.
{"formula": "SrEuCd2Pb2", "space_group": "P3m1", "property": "band gap", "method": {"name": "HSE06, without phonons or spin–orbit coupling", "program": "dft", "known_error": "In our tests HSE06 closed several narrow gaps, of up to 0.3 eV, and an optical one of 0.75 eV. A zero can also be false where the real crystal has a lower symmetry."}, "notes": ["The remaining notes are on the crystal's structure and ground state.", "r²SCAN puts Eu's filled 4f levels too high, which narrows the gap of a compound of divalent Eu or closes it, and its volume can be 5% too small.", "r²SCAN can choose the wrong magnetic order in a metal."], "caution": "The crystal's structure or ground state is in some doubt; see the notes after the results.", "structure": {"cell": {"a": 5.036, "c": 8.145}, "sites": [["Sr", "1a", 0, 0, 0], ["Eu", "1a", 0, 0, 0.5004], ["Cd", "1b", "1/3", "2/3", 0.2066], ["Cd", "1c", "2/3", "1/3", 0.6969], ["Pb", "1b", "1/3", "2/3", 0.7894], ["Pb", "1c", "2/3", "1/3", 0.2977]], "relaxed_in": "r²SCAN", "starting_structure": "a calculated one from the Open Quantum Materials Database"}, "values": {"band_gap_eV": 0.0}, "ground_state": {"method": "r²SCAN", "program": "dft", "energy_above_hull_meV_per_atom": 2, "band_gap_eV": 0.0, "band_gap_with_spin_orbit_eV": 0.0, "magnetic_order": "antiferromagnetic", "kind_of_order_is_decided_in_this_method": false}, "notes_on_the_results": {"notes": ["The valence and conduction bands overlap, by at least 0.20 eV.", "The remaining notes are on the crystal's structure and ground state.", "The magnetic order is undecided, since the lowest states are too close to rank with confidence.", "Spin–orbit coupling takes the ground state's density of states at the Fermi level from 0.11 to 0.15 per eV per atom."]}, "run_times": {"this_property": ["HSE06 single point with band energies (12 atoms, 54 k-points, bands at 5 k-points, spin-polarised): 2.2 min on 16 vCPUs (Intel Xeon).", "HSE06 single point with band energies (12 atoms, 54 k-points, bands at 5 k-points, spin-polarised): 1.9 min on 32 vCPUs (Intel Xeon).", "PBEsol+U single point, 2 runs (12 atoms, 9 k-points, spin-polarised): 7 to 16 s each on 4 vCPUs (Intel Xeon).", "PBEsol+U search for the lowest filling of the orbitals (12 atoms, 9 k-points, spin-polarised, light settings): 19 s on 4 vCPUs (Intel Xeon).", "Together these used 98 vCPU-minutes."]}}